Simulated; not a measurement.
{"formula": "Gd2ZnGa3", "space_group": "Cm", "property": "Mössbauer parameters", "of": {"nucleus": "155Gd"}, "method": {"name": "r²SCAN", "program": "dft", "known_error": "In our tests its isomer shifts missed 17 measured ones by 0.02 mm/s on average, of a range of 0.7."}, "notes": ["The parameters are for atoms at rest. Velocities are for the γ ray of 86.5 keV. The coupling is eQVzz, for the ground level's tabulated quadrupole moment Q of +1270 mb (Stone, IAEA, INDC(NDS)-0833, 2021). A site's number counts its element's sites in the structure's order.", "The isomer shift is against a source in SmPd₃, from the density at the nucleus by a straight line that is fitted to the measured shifts of 17 sites. Thirteen of those sites are in closely related silicides, and none is in an oxide. In our tests on three metals, Vzz was 0.4 to 1.6 times the measured one.", "Spin–orbit coupling is left out, which can move the gradients at and beside Gd. In our tests it moved some heavy elements' by next to nothing, and Bi's in Bi₂Se₃ by over half.", "The gradients are those of the magnetic state, whose order, uneven filling of the orbitals or slight distortion can give a site a gradient or an asymmetry that the structure's symmetry forbids.", "The remaining notes are on the crystal's structure and ground state.", "r²SCAN can choose the wrong magnetic order in a metal."], "values": {"sites": {"Gd1": {"isomer_shift_mm_per_s": 0.51, "quadrupole_coupling_mm_per_s": -1.74, "Vzz_1e21_V_per_m2": -3.95, "asymmetry": 0.62, "Vzz_axis": "at 67° to its shortest bond (to Ga)"}, "Gd2": {"isomer_shift_mm_per_s": 0.5, "quadrupole_coupling_mm_per_s": 1.71, "Vzz_1e21_V_per_m2": 3.89, "asymmetry": 0.67, "Vzz_axis": "at 60° to its shortest bond (to Ga)"}}, "mean_isomer_shift_mm_per_s": 0.51}, "structure": {"cell": {"a": 10.523, "b": 4.371, "c": 7.265, "beta": 133.5}, "sites": [["Gd", "2a", 0, 0, 0], ["Gd", "2a", 0.0827, 0, 0.5836], ["Zn", "2a", 0.3746, 0, 0.1801], ["Ga", "2a", 0.3792, 0, 0.5795], ["Ga", "2a", 0.6998, 0, 0.4039], ["Ga", "2a", 0.7066, 0, 1.0049]], "relaxed_in": "r²SCAN", "starting_structure": "a calculated one, made by putting other elements into a structure from the Materials Project or the Crystallography Open Database and relaxing it with the learned potential PET-OMat"}, "ground_state": {"method": "r²SCAN", "program": "dft", "energy_above_hull_meV_per_atom": 16, "magnetic_order": "ferromagnetic"}, "notes_on_the_results": {"notes": ["No hyperfine field is given, since in our tests at Eu and Gd its contact part was 3 to 8 times the whole measured field."]}, "run_times": {"this_property": ["r²SCAN single point with electric field gradients, 2 runs (6 atoms, spin-polarised): 2.9 min (1,620 k-points) and 6.5 min (3,456 k-points) on 16 vCPUs (Intel Xeon)."]}}